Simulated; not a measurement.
{"series": "Loss of OiPr from Sc(OiPr)Z2 as a radical, in the gas", "what_changes": "the ligand Z, which stays", "about": "These values are gathered from the members' own records, and the series may have further members that aren't given here. A pair of members is compared in the methods that have both. The methods disagree on it if two put it in opposite orders, each by more than any stated margin, and it's otherwise too close to tell if one is within that margin. Signs are counted likewise. A percentage is null where the mean size is within the margin. Agreement between methods doesn't show that they're right.", "quantities": [{"quantity": "the reaction's enthalpy at 298 K, in kJ/mol", "methods_and_checks": ["Single points, in Gaussian bases, on PBE0-D3(BJ) structures, with shared vibrational and spin–orbit terms. CCSD(T) is in a triple-zeta basis, with MP2's correction to quadruple zeta. A member may never have been made. The check that follows covers only the members that are marked as within it. On 30 measured transition metals' bond enthalpies (nearly all to F, Cl or methyl, and none of them to Zr or Hf), ωB97M-V is off by a mean of 18 kJ/mol (4.8%), and passes the marks that were set beforehand."], "members": [{"member": "ScCp2(OiPr) (Z = Cp)", "note": "ωB97M-V's reaction energy is 29 kJ/mol below CCSD(T)'s 482 (both electronic), so the main value is unsure.", "ωB97M-V": 439.2, "PBE0-D3(BJ)": 425.2, "r²SCAN-D4": 433.6, "ωB97M(2)": 460.3, "CCSD(T)": 468.0}, {"member": "ScCl2(OiPr) (Z = Cl)", "note": "ωB97M-V's reaction energy is 29 kJ/mol below CCSD(T)'s 525 (both electronic), so the main value is unsure.", "ωB97M-V": 485.6, "PBE0-D3(BJ)": 477.7, "r²SCAN-D4": 480.9, "ωB97M(2)": 501.2, "CCSD(T)": 514.1}, {"member": "Sc(OiPr)3 (Z = OiPr, isopropoxo)", "ωB97M-V": 476.7, "PBE0-D3(BJ)": 457.6, "r²SCAN-D4": 456.9, "ωB97M(2)": 475.7, "CCSD(T)": 494.7}], "agreement": {"margin": 4.0, "all methods": {"on_each_member's_sign": {"agree": 3, "disagree": 0}, "on_each_pair's_order": {"agree": 3, "disagree": 0}}, "PBE0-D3(BJ) against ωB97M-V": {"on_each_member's_sign": {"agree": 3, "disagree": 0}, "on_each_pair's_order": {"agree": 3, "disagree": 0}, "mean_difference": -13.7, "mean_absolute_difference_as_percent_of_the_mean_size": 2.9, "mean_absolute_difference_in_changes_between_members_as_percent_of_their_mean_size": 24.1}, "r²SCAN-D4 against ωB97M-V": {"on_each_member's_sign": {"agree": 3, "disagree": 0}, "on_each_pair's_order": {"agree": 3, "disagree": 0}, "mean_difference": -10.0, "mean_absolute_difference_as_percent_of_the_mean_size": 2.1, "mean_absolute_difference_in_changes_between_members_as_percent_of_their_mean_size": 32.5}, "ωB97M(2) against ωB97M-V": {"on_each_member's_sign": {"agree": 3, "disagree": 0}, "on_each_pair's_order": {"agree": 3, "disagree": 0}, "mean_difference": 11.9, "mean_absolute_difference_as_percent_of_the_mean_size": 2.7, "mean_absolute_difference_in_changes_between_members_as_percent_of_their_mean_size": 47.6}, "CCSD(T) against ωB97M-V": {"on_each_member's_sign": {"agree": 3, "disagree": 0}, "on_each_pair's_order": {"agree": 3, "disagree": 0}, "mean_difference": 25.1, "mean_absolute_difference_as_percent_of_the_mean_size": 5.4, "mean_absolute_difference_in_changes_between_members_as_percent_of_their_mean_size": 23.3}}}, {"quantity": "the length of the bond that breaks, in Å", "methods_and_checks": ["Relaxed in PBE0-D3(BJ), in the DFT code. On 33 measured gas-phase bond lengths, PBE0-D3(BJ) is off by a mean of 0.009 Å (0.5%), and passes the marks that were set beforehand."], "members": [{"member": "ScCp2(OiPr) (Z = Cp)", "PBE0-D3(BJ)": 1.888}, {"member": "ScCl2(OiPr) (Z = Cl)", "PBE0-D3(BJ)": 1.815}, {"member": "Sc(OiPr)3 (Z = OiPr, isopropoxo)", "PBE0-D3(BJ)": 1.874}]}]}